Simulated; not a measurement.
{"formula": "MgPdAg14", "space_group": "Amm2", "property": "plasma frequency and Fermi velocity", "method": {"name": "r²SCAN", "program": "The DFT code and BoltzTraP2 26.3.1", "known_error": "In our tests on 28 metals, its plasma frequencies missed the measured ones by 13% in the median and were mostly too high, most of all in the magnets Fe and FeSn, at 1.7 and 2.6 times the measured."}, "notes": ["BoltzTraP2 interpolated the bands from 14113 irreducible k-points. The sums over the Fermi surface are at 300 K, without spin–orbit coupling. The plasma frequency is Drude's, unscreened. All electrons are taken to have one mean free path λ, which isn't calculated. Correlations that make electrons heavier are left out."], "structure": {"cell": {"a": 9.512, "b": 5.741, "c": 10.037}, "sites": [["Mg", "2a", 0, 0, 0], ["Pd", "2a", 0, 0, 0.5002], ["Ag", "2b", 0.5, 0, 0.1689], ["Ag", "2b", 0.5, 0, 0.6689], ["Ag", "4c", 0.2476, 0, 0.335], ["Ag", "4c", 0.2499, 0, 0.8346], ["Ag", "4d", 0, 0.2488, 0.7501], ["Ag", "4e", 0.5, 0.25, 0.4189], ["Ag", "8f", 0.2482, 0.2493, 0.5839]], "relaxed_in": "r²SCAN", "starting_structure": "a calculated one from the Alexandria database"}, "values": {"plasma_frequency_eV": 6.55, "rms_fermi_velocity_1e5_m_per_s": 10.5, "resistivity_times_mean_free_path_1e-16_ohm_m2": 13.2, "lowest_plasma_frequency_eV": 5.85, "highest_plasma_frequency_eV": 6.9, "resistivity_times_mean_free_path_along_best_axis_1e-16_ohm_m2": 12.4, "resistivity_times_mean_free_path_along_worst_axis_1e-16_ohm_m2": 15.1}, "ground_state": {"method": "r²SCAN", "program": "dft", "energy_above_hull_meV_per_atom": 31, "magnetic_order": "none"}, "notes_on_the_results": {"notes": ["The plasma frequency is 6.90 eV along b, 6.83 along a and 5.85 along c, with a root mean square of 6.55. On their own k-mesh, these sums have 0.25 states per eV and atom at the Fermi level.", "The resistivity times λ is 12.4 × 10⁻¹⁶ Ω m² along a, 12.5 along b and 15.1 along c, with a harmonic mean of 13.2."]}, "run_times": {"this_property": ["r²SCAN single point with band energies, 56 runs (16 atoms, 180 k-points): from 36 s (bands at 63 k-points) to 5.8 min (bands at 530 k-points) on 16 vCPUs, summing to 2.4 h.", "BoltzTraP2, band interpolation and Boltzmann transport, 5 runs (16 atoms): from 15 s (8 bands, 63 irreducible k-points) to 69 s (9 bands, 2,496 irreducible k-points) on 4 vCPUs (AMD EPYC), summing to 2.5 min.", "BoltzTraP2, band interpolation and Boltzmann transport, 2 runs (16 atoms, 9 bands): 2.7 min (6,886 irreducible k-points) and 14 min (14,113 irreducible k-points) on 32 vCPUs (Intel Xeon).", "Together these used 47 vCPU-hours."]}}